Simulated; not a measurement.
{"formula": "KAg2", "space_group": "P6_3/mmc", "property": "Bader charges", "method": {"name": "r²SCAN, with Bader's analysis of the density", "program": "our DFT code", "known_error": "In our tests on over 100 crystals, our DFT code's and VASP's mean charges of an element differed by 0.01 e in the median, and by about 0.3 e at most, in perchlorates, where our DFT code's match a calculation with all the electrons."}, "notes": ["A Bader charge is not an oxidation state: in a salt it's usually smaller, and in an alloy it also counts how the atoms share the space.", "Our own script averages the atoms' charges, and gives any maximum of the density on a bond between two like atoms of a non-metal or metalloid to those atoms.", "Electrons between the atoms, as in an electride, count as an atom's unless the density has a maximum there."], "caution": "The crystal's structure or ground state is in some doubt; see the notes after the results.", "values": {"mean_charges_e": {"K": 0.71, "Ag": -0.36}, "mean_basin_volumes_Å3": {"K": 19.9, "Ag": 26.2}}, "structure": {"cell": {"a": 5.81, "c": 9.889}, "sites": [["K", "4f", "1/3", "2/3", 0.0608], ["Ag", "2a", 0, 0, 0], ["Ag", "6h", 0.8351, 0.6702, 0.25]], "relaxed_in": "r²SCAN", "starting_structure": "a calculated one from the Materials Project"}, "ground_state": {"method": "r²SCAN", "program": "our DFT code", "energy_above_hull_meV_per_atom": 14, "magnetic_order": "none"}, "notes_on_the_results": {"notes": ["The remaining notes are on the crystal's structure and ground state.", "Learned potentials relaxed some other structures of this formula and put them higher, and DFT didn't calculate them, so one may still be lower."]}, "run_times": {"this_property": ["Our DFT code, r²SCAN single point with Bader charges (12 atoms, 405 k-points): 25 s on 4 vCPUs (AMD EPYC)."]}}